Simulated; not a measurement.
{"formula": "C11H14O3S2", "space_group": "P2_1", "property": "orbital make-up of the electronic states", "method": {"name": "r²SCAN+rVV10, with Löwdin's projections of the states", "program": "our DFT code", "known_error": "In our tests on 61 crystals, our DFT code and VASP agreed within 0.05 eV on a centre and 1 point on a share nine times in ten, but another choice of orbitals often changes a share by 10 to 60% of itself, and typically moves a centre by 0.1 eV, or by 0.3 for an early metal's d and 0.7 for a metal's p."}, "notes": ["Our DFT code projects the states on free atoms' orbitals, made orthogonal by Löwdin's method, and our own script averages over energy, so counts and shares are approximate.", "A shell's centre is the mean energy of the middle 80% of its filled states, over all its element's atoms, and its marks are the means around their 10% and 90% points. Its count includes its share of the bonds, so a formally empty shell has one too.", "What a shell has below the lowest energy that is counted, as in the 2s bands of N, O and F, is left out, so its count can be short.", "Energies are from the valence-band top, and states are counted down to −12 eV. A shell may have gaps between its marks, so its centre is a mean and needn't be a level. Weight in a distant band can pull a mark far out, and the centre too.", "The shares of the highest filled and the lowest empty state are means over any states that are degenerate with them. Those within 0.3 eV can differ, since a flatter band nearby can outweigh that state.", "The rest of the states lies in shells that aren't named, such as most elements' outer s, or in no orbital, as between the atoms.", "The remaining notes are on the crystal's structure and ground state.", "In a crystal of molecules, the gap in r²SCAN+rVV10 was typically 35 to 45% narrower than by G₀W₀ in our tests."], "caution": "The crystal's structure or ground state is in some doubt; see the notes after the results.", "structure": {"cell": {"a": 8.564, "b": 5.925, "c": 12.03, "beta": 106.78}, "sites": [["C", "2a", 0.0302, 0.0486, 0.3513], ["C", "2a", 0.1566, 0.0717, 0.4691], ["C", "2a", 0.1093, 0.5, 0.1864], ["C", "2a", 0.1759, 0.3547, 1.0091], ["C", "2a", 0.1812, 0.5296, 0.0878], ["C", "2a", 0.2429, 0.3795, 0.9177], ["C", "2a", 0.2557, 0.732, 0.0721], ["C", "2a", 0.3184, 0.5821, 0.9043], ["C", "2a", 0.3572, 0.8465, 0.7225], ["C", "2a", 0.3252, 0.7593, 0.9819], ["C", "2a", 0.4398, 0.8859, 0.6291], ["H", "2a", -0.0476, 0.9018, 0.3487], ["H", "2a", 0.0462, 0.6987, 0.6649], ["H", "2a", -0.0029, 0.4009, 0.1603], ["H", "2a", 0.1022, 0.0591, 0.5404], ["H", "2a", 0.0874, 0.0351, 0.2815], ["H", "2a", 0.0823, 0.6616, 0.2199], ["H", "2a", 0.1172, 0.1968, 1.0191], ["H", "2a", 0.2261, 0.2289, 0.4783], ["H", "2a", 0.1939, 0.4116, 0.259], ["H", "2a", 0.2376, 0.2423, 0.8573], ["H", "2a", 0.261, 0.8697, 0.1325], ["H", "2a", 0.3843, 0.9164, 0.9719], ["H", "2a", 0.4874, 0.0581, 0.6335], ["H", "2a", 0.5354, 0.7621, 0.6315], ["O", "2a", 0.2577, 0.9765, 0.7403], ["O", "2a", 0.2172, 0.6348, 0.484], ["O", "2a", 0.3944, 0.8819, 0.4052], ["S", "2a", 0.3, 0.8484, 0.4866], ["S", "2a", 0.4208, 0.5913, 0.7963]], "relaxed_in": "r²SCAN+rVV10", "starting_structure": "a measured one from the Crystallography Open Database"}, "values": {"filled_shells": {"C 2p": {"electrons_per_atom": 2.9, "centre_eV": -4.69, "lower_mark_eV": -8.7, "upper_mark_eV": -1.3}, "H 1s": {"electrons_per_atom": 0.7, "centre_eV": -5.3, "lower_mark_eV": -9.9, "upper_mark_eV": -2.8}, "O 2p": {"electrons_per_atom": 4.7, "centre_eV": -3.62, "lower_mark_eV": -7.0, "upper_mark_eV": -1.3}, "S 3p": {"electrons_per_atom": 2.8, "centre_eV": -4.06, "lower_mark_eV": -8.4, "upper_mark_eV": -0.6}}, "shares_within_0.3_eV_of_the_valence_band_top_percent": {"C 2p": 64, "S 3p": 24, "O 2p": 6, "H 1s": 4, "the rest": 2}, "shares_within_0.3_eV_of_the_conduction_band_bottom_percent": {"C 2p": 54, "O 2p": 23, "S 3p": 11, "H 1s": 4, "the rest": 9}, "shares_of_the_highest_filled_state_percent": {"C 2p": 69, "S 3p": 19, "O 2p": 5, "H 1s": 4, "the rest": 2}, "shares_of_the_lowest_empty_state_percent": {"C 2p": 55, "O 2p": 22, "S 3p": 10, "H 1s": 4, "the rest": 9}}, "ground_state": {"method": "r²SCAN+rVV10", "program": "our DFT code", "energy_above_hull_meV_per_atom": 166, "magnetic_order": "none"}, "notes_on_the_results": {"notes": ["The remaining notes are on the crystal's structure and ground state.", "The crystal's relaxation moved far from the starting structure.", "Its volume ends 8% smaller and its cell's a ends 6% shorter than in the measured structure from which it began. The calculation leaves out thermal and zero-point expansion."]}, "run_times": {"this_property": ["Our DFT code, r²SCAN+rVV10 single point with density of states (60 atoms, 45 k-points, 350-point k-mesh for the density of states): 3.1 min on 16 vCPUs (AMD EPYC)."]}}